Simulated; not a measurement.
{"formula": "SrCrO4", "space_group": "I4_1/a", "property": "dielectric response", "method": {"name": "r²SCAN perturbation theory, at 0 K", "program": "dft", "known_error": "In our tests against measurements, in r²SCAN, electronic permittivities under 5, in transition metals' compounds, were typically 10% off (4 crystals), and static ones under 20 were 4% off (85, mostly measured at room temperature)."}, "notes": ["The indices and the reflectance, at normal incidence, hold well below the gap and above the vibrations, and the polarisability is by Clausius and Mossotti's relation. A single permittivity is a mean over directions, and the single index and the reflectance follow from the mean electronic permittivity. The principal indices are listed lowest first, and the birefringence is their spread.", "Tensors have x along a and y in the plane of a and b, and a Born tensor is that of the atom at its site's listed position, with a row for each direction of the field.", "The listed frequencies are harmonic, at Γ and transverse, with each degenerate set given once. Stability away from Γ wasn't calculated.", "The remaining notes are on the crystal's structure and ground state.", "In a chromate or an alkali metal's vanadate, the gap in r²SCAN can be too wide, as four were by 15 to 23% in our tests."], "values": {"static_permittivity": 10.7, "electronic_permittivity": 3.56, "ionic_permittivity": 7.14, "refractive_index": 1.89, "principal_refractive_indices": [1.876, 1.894, 1.894], "birefringence": 0.017, "reflectance_below_the_gap": 0.095, "electronic_polarisability_Å3_per_formula_unit": 9.13, "static_permittivity_tensor": [[12.0, 0, 0], [0, 12.0, 0], [0, 0, 8.14]], "electronic_permittivity_tensor": [[3.59, 0, 0], [0, 3.59, 0], [0, 0, 3.52]], "born_charges_e": [{"site": "Sr", "mean": 2.95, "tensor": [[3.01, -0.08, 0], [0.08, 3.01, 0], [0, 0, 2.83]]}, {"site": "Cr", "mean": 3.27, "tensor": [[3.22, 0.24, 0], [-0.24, 3.22, 0], [0, 0, 3.38]]}, {"site": "O", "mean": -1.56, "tensor": [[-1.03, 0.62, -0.36], [0.7, -2.09, 0.9], [-0.36, 0.95, -1.55]]}], "infrared_active_frequencies_cm-1": [100, 156, 175, 358, 395, 421, 890, 904], "permittivity_that_each_adds": [3.41, 1.23, 1.68, 0.05, 0.04, 0.02, 0.24, 0.47], "other_optical_frequencies_cm-1": [89, 121, 132, 164, 170, 215, 240, 366, 373, 399, 400, 424, 883, 908, 912, 948], "highest_polar_longitudinal_frequency_cm-1": 993}, "measured": ["Measured on SrCrO4 (P21/c): highest zone-centre phonon 970 cm⁻¹ (single crystal, Raman spectroscopy).", "Measured on SrCrO4 (P21/c): refractive index 2.01."], "structure": {"origin_choice": 2, "cell": {"a": 5.189, "c": 12.325}, "sites": [["Sr", "4a", 0, 0.25, 0.125], ["Cr", "4b", 0, 0.25, 0.625], ["O", "16f", 0.1067, 0.0101, 0.6995]], "relaxed_in": "r²SCAN", "starting_structure": "a calculated one from the Open Quantum Materials Database"}, "ground_state": {"method": "r²SCAN", "program": "dft", "energy_above_hull_meV_per_atom": 14, "magnetic_order": "none"}, "notes_on_the_results": {"notes": ["Of the 7.14 that the ions add to the mean permittivity, 3.41 comes from the vibration at 100 cm⁻¹ (kinetic energy 70% O and 25% Sr), 1.68 from that at 175 cm⁻¹ (56% O, 32% Sr and 13% Cr) and 1.23 from that at 156 cm⁻¹ (56% Sr, 22% Cr and 22% O). The polar vibrations' mean frequency, weighted by what each adds and taken over inverse squares, is 126 cm⁻¹.", "The lowest optical vibration's kinetic energy is 55% Sr, 35% O and 10% Cr, and the highest one's 67% O and 33% Cr.", "The structure's symmetry forbids piezoelectricity.", "The remaining notes are on the crystal's structure and ground state.", "The crystal lies 14 meV per atom above another structure of this formula, a measured one (COD 9014695) in space group P2_1/c."]}, "run_times": {"this_property": ["r²SCAN DFPT Γ-point phonons, permittivity and Born charges with their ground state (12 atoms, 128 k-points, further k-points of its own for the field's response): 23 s on 16 vCPUs (AMD EPYC)."]}}